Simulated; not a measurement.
{"formula": "AuIr(SO4)2", "space_group": "C2/m", "property": "Bader charges", "method": {"name": "r²SCAN, with Bader's analysis of the density", "program": "our DFT code", "known_error": "In our tests on over 100 crystals, our DFT code's and VASP's mean charges of an element differed by 0.01 e in the median, and by about 0.3 e at most, in perchlorates, where our DFT code's match a calculation with all the electrons."}, "notes": ["A Bader charge is not an oxidation state: in a salt it's usually smaller, and in an alloy it also counts how the atoms share the space.", "Our own script averages the atoms' charges, and gives any maximum of the density on a bond between two like atoms of a non-metal or metalloid to those atoms.", "The values leave out spin–orbit coupling.", "The remaining notes are on the crystal's structure and ground state.", "In our tests on compounds of Rh, Ir, Pd, Pt or Au with oxygen or a halogen, the gap in r²SCAN was typically 30 to 50% narrower than HSE06's, which may itself be too wide."], "structure": {"cell": {"a": 8.089, "b": 5.212, "c": 8.106, "beta": 98.7}, "sites": [["Au", "2a", 0, 0, 0], ["Ir", "2c", 0, 0, 0.5], ["S", "4i", 0.3318, 0, 0.3065], ["O", "4i", 0.2337, 0, 0.14], ["O", "4i", 0.2393, 0, 0.45], ["O", "8j", 0.0581, 0.2684, 0.6836]], "relaxed_in": "r²SCAN", "starting_structure": "a calculated one from the Alexandria database"}, "values": {"mean_charges_e": {"Au": 0.68, "Ir": 1.68, "S": 4.07, "O": -1.31}, "mean_basin_volumes_Å3": {"Au": 28.0, "Ir": 13.3, "S": 3.6, "O": 14.0}}, "ground_state": {"method": "r²SCAN", "program": "our DFT code", "energy_above_hull_meV_per_atom": 68, "magnetic_order": "none"}, "notes_on_the_results": {"notes": ["The basins leave out 5% of the cell, where the density is under 0.001 electrons per bohr³."]}, "run_times": {"this_property": ["Our DFT code, r²SCAN single point with Bader charges (12 atoms, 256 k-points): 22 s on 4 vCPUs (AMD EPYC)."]}}